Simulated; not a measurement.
{"formula": "Sr7Mn4O12", "space_group": "P2_1/c", "property": "magnetic ground state among collinear orders", "method": {"name": "r²SCAN+U (U = 1.7 eV on Mn)", "program": "dft", "known_error": "On oxides and halides with a U in our tests, it told rightly whether a magnet has a net moment or is an antiferromagnet in 158 of 184, missed measured ordered moments by 0.3 μB on average, and gave an order to 10 of 11 that really have none. Its competing phases and elements may have used one too. Put on one zero, their energies agreed within 0.13 meV per atom in nine of ten, but about one magnetic run in fifty ended in another state."}, "notes": ["The moments are spins alone, and a site's is that within a sphere whose radius is about 0.4 of its atom's shortest bond.", "A label such as Mn1 counts that element's sites, in the structure's order.", "In our tests on oxides, the gap in r²SCAN with a U missed measured ones by 0.5 eV on average, and was about as often too wide as too narrow."], "caution": "Some of these results are doubtful; see the notes after them.", "values": {"magnetic_order": "antiferromagnetic", "kind_of_order_is_decided_in_this_method": true, "net_moment_μB_per_formula_unit": 0.0, "site_moments_μB": {"Mn1": [3.51, -3.51], "Mn2": [3.13, -3.13], "O1": [0.07, -0.07], "O3": [0.06, -0.06], "O4": [0.06, -0.06]}, "list_of_orders": [{"order": "the ground state's order (spins opposed in all of the Mn1–Mn2 pairs at 2.58 Å, all at 3.56 Å, all of the Mn1–Mn1 pairs at 3.59 Å and all of the Mn2–Mn2 pairs at 5.84 Å)", "energy_meV_per_magnetic_atom": -173}, {"order": "spins opposed in all of the Mn1–Mn2 pairs at 2.58 Å, all at 3.56 Å, all of the Mn1–Mn1 pairs at 3.59 Å and none of the Mn2–Mn2 pairs at 5.84 Å", "energy_meV_per_magnetic_atom": -171}, {"order": "spins opposed in 3/4 of the Mn1–Mn2 pairs at 2.58 Å, 3/4 at 3.56 Å, all of the Mn1–Mn1 pairs at 3.59 Å and half of the Mn2–Mn2 pairs at 5.84 Å", "energy_meV_per_magnetic_atom": -143}, {"order": "parallel spins", "energy_meV_per_magnetic_atom": 0}]}, "structure": {"cell": {"a": 6.957, "b": 9.649, "c": 10.038, "beta": 93.45}, "sites": [["Sr", "2a", 0, 0, 0], ["Sr", "4e", 0.1646, 0.1498, 0.2894], ["Sr", "4e", 0.3529, 0.0105, 0.6713], ["Sr", "4e", 0.5008, 0.6824, 0.4686], ["Mn", "4e", 0.07, 0.6581, 0.9344], ["Mn", "4e", 0.2631, 0.6753, 0.727], ["O", "4e", 0.0038, 0.6023, 0.738], ["O", "4e", 0.1723, 0.2293, 0.5299], ["O", "4e", 0.1792, 0.6664, 0.3295], ["O", "4e", 0.3245, 0.5772, 0.9272], ["O", "4e", 0.3362, 0.5223, 0.6239], ["O", "4e", 0.4925, 0.2429, 0.2875]], "relaxed_in": "r²SCAN+U (U = 1.7 eV on Mn)", "starting_structure": "a measured one from the Crystallography Open Database"}, "ground_state": {"method": "r²SCAN+U", "program": "dft", "energy_above_hull_meV_per_atom": 31}, "notes_on_the_results": {"notes": ["By their coarse meshes of k-points, the list's energies can be several meV off.", "Spins are opposed in all of the Mn1–Mn2 pairs at 2.55 Å and in all of the Mn1–Mn1 pairs at 3.49 Å. The spins form alternating (1 0 −2) layers, 1.6 to 2.5 Å apart.", "This is the lowest state found from 52 collinear starts. The list's distances and energies, per Mn, are from rougher runs with fewer k-points, on the structure relaxed from parallel spins. With the two compared states relaxed and with the full k-points, this state lies 188 meV per Mn below parallel spins. The list leaves out further states, from −134 up.", "The electrons with a U may settle in several states, and this is the lowest that a search found in this cell."]}}